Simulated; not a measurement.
{"formula": "IrSe2F", "space_group": "P3m1", "property": "one free layer's structure and bands, and the energy to peel it off the crystal", "method": {"name": "r²SCAN+rVV10", "program": "dft", "known_error": "In our tests its exfoliation energies lay within the wide scatter of measurements for three crystals and 35% under the one measurement for a fourth, the gaps of 11 monolayers were on average a fifth narrower than tunnelling spectra give on a substrate (which itself narrows them), and the ionisation energies of three dichalcogenides were within 0.15 eV of the usual values on a substrate, so that with the narrow gaps their affinities came out 0.4 to 0.6 eV too large, while wide-gap BN's ionisation energy was 1.5 eV too small."}, "notes": ["A layer's two faces differ, and the crystal's layers all point one way, so the free layer's energy includes that of the field across it, which the crystal lacks.", "Here k is in the reciprocal vectors of the layer's cell.", "The layer is polar, so its ionisation energies and affinities are for its lower face and then its upper one, by the heights in its structure.", "The layer's values leave out spin–orbit coupling, which can narrow a gap by several tenths of an eV, and move its edges, where they have Ir states.", "The shortest contact between the crystal's layers is Se–F.", "The layer was relaxed with about 14 Å of vacuum between its images, keeping its symmetry, and wasn't tested for distortions or unstable vibrations. Its cell is converged to about 0.3% by its stress, with any steps made between relaxations in fixed cells.", "The space group and the ground state are the bulk crystal's, as are the sizes of the errors in the later notes, though their warnings about the method hold for the layer too.", "The remaining notes are on the crystal's structure and ground state.", "In our tests on compounds of Rh, Ir, Pd, Pt or Au with oxygen or a halogen, the gap in r²SCAN+rVV10 was typically 30 to 50% narrower than HSE06's, which may itself be too wide.", "With spin–orbit coupling a gap in r²SCAN+rVV10 is usually too narrow, so it needn't be nearer the real one than the gap without."], "caution": "Some of these results are doubtful; see the notes after them.", "values": {"exfoliation_energy_meV_per_Å2": 18.3, "exfoliation_energy_meV_per_atom": 57, "layer_band_gap_eV": 1.73, "layer_gap_is_direct": false, "layer_least_direct_gap_eV": 2.27, "layer_valence_top_at": "a point near k = (0.11, 0.08)", "layer_conduction_bottom_at": "K", "layer_ionisation_energy_eV": [6.17, 7.41], "layer_electron_affinity_eV": [4.44, 5.69], "layer_step_in_vacuum_level_eV": 1.25, "layer_magnetic_order": "none", "layer_thickness_between_outermost_nuclei_Å": 4.12, "layer_strain_when_freed_percent": -0.3, "layer_spacing_in_the_crystal_Å": 6.43, "shortest_contact_between_layers_Å": 3.17}, "structure": {"free_layer": {"layer_group_in_its_standard_setting": "p3m1", "cell": {"a": 3.776, "b": 3.776, "gamma": 120.0}, "columns": ["element", "x", "y", "height_Å"], "atoms": [["Ir", 0.3333, 0.6667, -0.71], ["Se", 0.6667, 0.3333, -2.058], ["Se", 0.0, 0.0, 0.29], ["F", 0.0, 0.0, 2.058]], "relaxed_in": "r²SCAN+rVV10"}, "bulk_crystal": {"cell": {"a": 3.787, "c": 6.425}, "sites": [["Ir", "1a", 0, 0, 0], ["Se", "1b", "1/3", "2/3", 0.1526], ["Se", "1c", "2/3", "1/3", 0.791], ["F", "1b", "1/3", "2/3", 0.4328]], "relaxed_in": "r²SCAN+rVV10", "starting_structure": "a calculated one from the Alexandria database"}}, "ground_state": {"method": "r²SCAN+rVV10", "program": "dft", "energy_above_hull_meV_per_atom": 139, "magnetic_order": "none"}, "notes_on_the_results": {"notes": ["Where the edges lie is less sure than the gap, since other valleys may come close.", "The layer's gap in HSE06 isn't given, since that is set up only for a layer with a gap of its own whose two faces' vacuum levels differ by under 0.5 eV.", "In the DFT code's r²SCAN+rVV10, with no dipole correction, the layer's gap is 1.45 eV with spin–orbit coupling and 1.72 eV without. Without the dipole correction, the field of the layer's images can move both these results, so neither can be set against the 1.73 eV that it has with that correction.", "The gap with spin–orbit coupling isn't given as a value, since its run lacks a dipole correction."]}, "run_times": {"this_property": ["r²SCAN+rVV10 single point, 8 runs (4 atoms): from 3 s (180 k-points) to 7 s (36 k-points, cell with vacuum) on 4 vCPUs (AMD EPYC), summing to 43 s.", "r²SCAN+rVV10 relaxation in a fixed cell, 3 runs (4 atoms, 36 k-points, cell with vacuum): from 7 s (5 steps) to 8 s (6 steps) on 4 vCPUs (AMD EPYC), summing to 22 s.", "r²SCAN+rVV10 single point with band energies, 4 runs (4 atoms, 36 k-points, cell with vacuum): from 8 s (bands at 41 k-points) to 10 s (bands at 40 k-points) on 4 vCPUs (AMD EPYC), summing to 35 s.", "r²SCAN+rVV10+SOC single point with band energies (4 atoms, 36 k-points, bands at 13 k-points, cell with vacuum): 17 s on 4 vCPUs (AMD EPYC).", "r²SCAN+rVV10+SOC single point with band energies (4 atoms, 36 k-points, with a search for the band edges over many further k-points, cell with vacuum): 6 s on 16 vCPUs (AMD EPYC).", "Together these used 9.4 vCPU-minutes."]}}